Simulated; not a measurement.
{"formula": "CaZrMn4Si4", "space_group": "P4/mmm", "property": "altermagnetism and spin splitting", "method": {"name": "r²SCAN", "program": "dft", "known_error": "Its classing of a given order agreed with a second analysis for all 137 antiferromagnets in our tests, so it is as sure as the calculated order and structure."}, "notes": ["The remaining notes are on the crystal's structure and ground state.", "r²SCAN can give a metal moments that are too large, or that the real one lacks, and can choose the wrong order."], "values": {"is_altermagnet": false, "largest_spin_moment_within_a_sphere_μB": 2.38, "best_other_order_less_best_altermagnet_meV_per_magnetic_atom": -125}, "structure": {"cell": {"a": 3.817, "c": 10.493}, "sites": [["Ca", "1a", 0, 0, 0], ["Zr", "1d", 0.5, 0.5, 0.5], ["Mn", "4i", 0, 0.5, 0.2565], ["Si", "2g", 0, 0, 0.3884], ["Si", "2h", 0.5, 0.5, 0.1212]], "relaxed_in": "r²SCAN", "starting_structure": "a calculated one, made by putting other elements into a structure from the Materials Project or the Crystallography Open Database and relaxing it with the learned potential PET-OMat"}, "ground_state": {"method": "r²SCAN", "program": "dft", "energy_above_hull_meV_per_atom": 44, "magnetic_order": "antiferromagnetic"}, "notes_on_the_results": {"notes": ["In the calculated order, spins are parallel out to 3.82 Å, and opposed in all of the Mn–Mn pairs at 5.11 Å and in all at 5.38 Å. The real crystal's pattern can be another.", "It isn't an altermagnet, since an inversion takes one spin's atoms to the other's, which makes the two spins' bands the same at every k-point. Of the orders that were searched, the best altermagnet lies 125 meV per Mn higher. That compares the best order of each sort on the structure and k-points of the search's rougher runs, and so leaves out what each gains by relaxing."]}}